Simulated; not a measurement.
{"formula": "Mn2Au6Ga", "space_group": "P4_2/mnm", "property": "electric field gradients and quadrupole couplings", "method": {"name": "r²SCAN", "program": "dft", "known_error": "These runs use the DFT code's usual PAW data, as the ground state did."}, "notes": ["The gradients are for atoms at rest. Vzz is the tensor's principal value of largest size. A coupling is the size of eQVzz/h, for the isotope's tabulated quadrupole moment Q (Stone, IAEA, INDC(NDS)-0833, 2021). A site's number counts its element's sites in the structure's order.", "Spin–orbit coupling is left out, which can move the gradients at and beside Au. In our tests it moved some heavy elements' by next to nothing, and Bi's in Bi₂Se₃ by over half.", "The gradients are those of the magnetic state, whose order, uneven filling of the orbitals or slight distortion can give a site a gradient or an asymmetry that the structure's symmetry forbids. Where it makes a site's atoms differ, the largest is given. An NQR line leaves out the hyperfine field of that order, which would split it.", "The remaining notes are on the crystal's structure and ground state.", "r²SCAN can give a metal moments that are too large, or that the real one lacks, and can choose the wrong order."], "caution": "Some of these results are doubtful; see the notes after them.", "structure": {"cell": {"a": 8.452, "c": 4.22}, "sites": [["Mn", "4f", 0.3065, 0.3065, 0], ["Au", "4g", 0.3639, 0.6361, 0], ["Au", "8i", 0.0218, 0.6745, 0], ["Ga", "2a", 0, 0, 0]], "relaxed_in": "r²SCAN", "starting_structure": "a calculated one from the Alexandria database"}, "values": {"sites": {"Mn": {"Vzz_1e21_V_per_m2": 0.82, "asymmetry": 0.54, "isotope": "55Mn", "quadrupole_coupling_size_MHz": 6.53, "highest_NQR_line_MHz": 1.86}, "Au1": {"Vzz_1e21_V_per_m2": -1.49, "asymmetry": 0.72, "Vzz_axis": "at right angles to c", "isotope": "197Au", "quadrupole_coupling_size_MHz": 19.7, "highest_NQR_line_MHz": 10.7}, "Au2": {"Vzz_1e21_V_per_m2": 4.56, "asymmetry": 0.23, "Vzz_axis": "at right angles to c", "isotope": "197Au", "quadrupole_coupling_size_MHz": 60.3, "highest_NQR_line_MHz": 30.4}, "Ga": {"Vzz_1e21_V_per_m2": -2.71, "asymmetry": 0.61, "isotope": "69Ga", "quadrupole_coupling_size_MHz": 11.2, "highest_NQR_line_MHz": 5.93}}}, "ground_state": {"method": "r²SCAN", "program": "dft", "energy_above_hull_meV_per_atom": 31, "magnetic_order": "ferromagnetic", "kind_of_order_is_decided_in_this_method": false}, "notes_on_the_results": {"notes": ["At Au1, a coarser mesh of k-points changes the gradient by 17%.", "By Löwdin's projections in the DFT code, Au1's d orbitals hold 9.69 electrons, and dxy + dx²−y² − (dxz + dyz)/2 − dz² is −0.03, with z along the axis of Vzz; Au2's d orbitals hold 9.72 electrons, and dxy + dx²−y² − (dxz + dyz)/2 − dz² is +0.01, with z along the axis of Vzz. These counts move charge from anions to cations, so they compare only between sites with like neighbours, and to about 0.03 electron. A positive imbalance makes Vzz more positive, but uneven p orbitals, which aren't counted, often outweigh it.", "The gradient at Au1 and Au2 is less sure than the known error says. Those of linear gold(I) were 11 to 38% too small, and those of square-planar gold(III) up to 1.9 mm/s off, most of all where the measured one is near zero.", "At Mn and Ga, a coarser mesh of k-points may change the gradient by up to a quarter, or by 0.04 × 10²¹ V/m² where it is small.", "The remaining notes are on the crystal's structure and ground state.", "The magnetic order is undecided, since the lowest states are too close to rank with confidence."]}, "run_times": {"this_property": ["r²SCAN single point with electric field gradients (18 atoms, 648 k-points, spin-polarised): 67 s on 16 vCPUs (Intel Xeon).", "r²SCAN single point with electric field gradients on a coarser k-mesh as a check (18 atoms, 300 k-points, spin-polarised): 95 s on 4 vCPUs (Intel Xeon).", "r²SCAN single point (18 atoms, 288 k-points, spin-polarised): 35 s on 16 vCPUs (AMD EPYC).", "Together these used 34 vCPU-minutes."]}}